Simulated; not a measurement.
{"formula": "Ba7Bi4O", "space_group": "C2/m", "property": "spin–orbit splittings at the band edges", "method": {"name": "r²SCAN with spin–orbit coupling", "program": "dft", "known_error": "In our tests on 11 semiconductors with no atom heavier than tellurium, r²SCAN's split-off energies were typically 5% under the measured ones (in Carrier and Wei, arXiv:cond-mat/0403409), while its gaps are usually too narrow, and its spin splittings have had only one test against measurement (Sakano et al., arXiv:1205.3005)."}, "notes": ["The bands, and so the gap, were made self-consistent with spin–orbit coupling, with no atom moved.", "The crystal has an inversion, which with time reversal keeps every level twofold, so no band's spins are split.", "Coordinates of k are in the reciprocal axes of the conventional cell.", "The remaining notes are on the crystal's structure and ground state.", "Without spin–orbit coupling, the gap in r²SCAN+rVV10 of a compound of Pb, Bi or Po can be far wider than the real one, as it is in PbTe and Bi₂Te₃.", "With spin–orbit coupling a gap in r²SCAN+rVV10 is usually too narrow, so it needn't be nearer the real one than the gap without."], "structure": {"cell": {"a": 18.306, "b": 5.809, "c": 12.492, "beta": 127.83}, "sites": [["Ba", "2a", 0, 0, 0], ["Ba", "4i", 0.1411, 0, 0.5367], ["Ba", "4i", 0.2907, 0, 0.1395], ["Ba", "4i", 0.4318, 0, 0.7636], ["Bi", "4i", 0.0806, 0, 0.7864], ["Bi", "4i", 0.2215, 0, 0.3361], ["O", "2b", 0, 0.5, 0]], "relaxed_in": "r²SCAN+rVV10", "starting_structure": "a calculated one from the Alexandria database"}, "values": {"r²SCAN_gap_without_the_coupling_eV": 1.18, "r²SCAN_gap_with_the_coupling_eV": 0.96, "valence_top_at": "near k = (0, 0.17, 0)", "conduction_bottom_at": "near k = (1, 0.17, 0)", "valence_spin_splitting_meV": 0, "valence_spin_splitting_coefficient_α_eV_Å": 0, "conduction_spin_splitting_meV": 0, "conduction_spin_splitting_coefficient_α_eV_Å": 0}, "ground_state": {"method": "r²SCAN+rVV10", "program": "dft", "energy_above_hull_meV_per_atom": 110, "magnetic_order": "none"}, "notes_on_the_results": {"notes": ["Without the coupling, neither edge is a threefold level that lies clear of the other bands, so no split-off energy is given."]}, "run_times": {"this_property": ["r²SCAN single point, 2 runs (12 atoms): 13 s (24 k-points) and 30 s (81 k-points) on 4 vCPUs (AMD EPYC).", "r²SCAN single point with band energies (12 atoms, 24 k-points, bands at 66 k-points): 10 s on 16 vCPUs (AMD EPYC).", "r²SCAN single point with band energies (12 atoms, 24 k-points, bands at 23 k-points): 23 s on 4 vCPUs (AMD EPYC).", "r²SCAN+SOC single point with band energies (12 atoms, 24 k-points, with a search for the band edges over many further k-points): 23 s on 16 vCPUs (AMD EPYC).", "Together these used 13 vCPU-minutes."]}}